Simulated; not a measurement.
{"material": "amorphous SiO₂/largely crystalline HfO₂ with an oxide layer of 50% Ba and 50% Y", "family": "dipole layers between amorphous silica and largely crystalline hafnia", "design": {"dopant": "Y", "codopant": "Ba", "share": 50}, "added_cations_1e14_per_cm2": {"Ba": 3.63, "Y": 3.63}, "method": "Learned potentials made this structure. NEP89 quenched the two films, and PET-MAD relaxed them, and then, with every mass set to 25 u, melted the middle of the stack at 5000 K, held it at 3200 K for 4.5 ps, cooled it to 1400 K in 9 ps and then to 100 K, and relaxed it. r²SCAN at 500 eV (PAW, Γ point, dipole correction) then relaxed it for up to 12 steps, towards 0.12 eV/Å. Atoms tagged 0 stayed where the potentials put them, and those tagged 2 moved as one body. The undoped stacks' and crystalline oxides' values were calculated beforehand in the DFT code, with the same PAW files. A threshold shift is the vacuum step of a blank, which is the same stack with a layer of HfO₂, less this stack's.", "check_against_measurements": "This method missed its check: for six elements, differences between mean shifts were 0.32 V off, where 0.25 was allowed and predicting no change gives 0.44. That supports a large change's direction, and not its size. The other quantities are unchecked. No measured shift was compared for Ba. Measured with Y alone, in other stacks: −0.14 V for 0.1 nm of its oxide, and −0.22 V for 0.7 nm (Zheng et al., IEEE Transactions on Electron Devices, 2022).", "limits": "There is no silicon channel, gate metal or fixed charge, and the layer was put at the interface by hand. The potentials have no explicit long-range electrostatics. PET-MAD's energies favour large dipoles more than r²SCAN's do, so it probably exaggerates differences between layers. The slab's free faces can set its gap. The melt's height is fixed by an assumed volume for each oxide, which the added thickness mostly repeats.", "note": "This is one small glass. Its step scatters from glass to glass by 0.6 to 1.2 V, depending on the layer, so only the mean of many is a prediction. A state's shares are as the DFT code divides it among the atoms, and another division would give other shares.", "zero_of_the_shifts": "The blank only adds HfO₂ to HfO₂, which should shift nothing, yet its vacuum step lies 0.26 ± 0.05 V from that of the stack with no layer, for an unknown cause. So the zero of these shifts is unsure by about that much, and those from the blank were mostly more negative than the measured ones.", "threshold_shift_of_all_cells_V": {"mean": -1.091, "standard_error": 0.063, "cells": 128, "mean_from_the_stack_with_no_layer": -0.827}, "r2SCAN": {"vacuum_step_hafnia_less_silica_eV": -0.633, "slab_gap_eV": 4.317, "highest_filled_state_shares": {"O": 0.96, "Si": 0.01, "Hf": 0.02, "Ba": 0.0, "Y": 0.01}, "lowest_empty_state_shares": {"O": 0.65, "Si": 0.12, "Hf": 0.07, "Ba": 0.11, "Y": 0.05}, "threshold_shift_V": -0.512, "largest_force_left_eV_per_angstrom": 0.063, "dopants": {"Ba": {"effective_coordination_number": 4.69, "oxygen_bond_angstrom": 2.673, "share_of_its_oxygens_on_Si": 0.75, "share_of_its_oxygens_on_Hf": 0.3}, "Y": {"effective_coordination_number": 4.97, "oxygen_bond_angstrom": 2.256, "share_of_its_oxygens_on_Si": 0.39, "share_of_its_oxygens_on_Hf": 0.61}}, "Si_O_Si_bridges": 39, "oxygens_on_one_Si": 17, "O_O_bonds": 0}, "structure_from_the_learned_potentials": {"cell_angstrom": [10.5, 10.5, 29.0], "elements": "O O O O O O O O O Si O O Si Si O Si Si Si O O O O O O O Si O O O O O Si O O O O O O O O O O Si Si Si O Si O O O Si O O O Si Si O O Si Si Si O Si O Si Si O O Si O Si Si O Hf O O Hf Hf Hf O O Hf Hf O O O O Hf O O O O Hf Hf Hf Hf Hf O O O O Hf Hf O O O Hf O Hf O O O Hf Hf O O Hf O O Hf O Hf O O O Hf Hf O O O O O O Hf O O O O O O O O O O O O Ba O O O Ba Y O O Y Ba O Ba Y O O Y", "tags": "011011101101010001010010001001110010000111001101111111010001000001001111211122121221111211221111112221122222122211212222221212211111221222121111111111111111111111", "positions_angstrom": [[2.528, 2.356, 7.571], [2.205, 7.263, 10.921], [9.189, 10.208, 10.637], [9.384, 2.866, 5.298], [3.772, 3.535, 16.415], [0.578, 2.765, 13.174], [8.91, 2.967, 14.951], [5.701, 1.542, 7.956], [6.259, 3.279, 12.118], [1.535, 7.924, 9.691], [9.777, 0.232, 5.568], [10.126, 7.769, 9.832], [1.121, 2.605, 8.345], [8.838, 2.042, 16.348], [4.651, 5.591, 5.029], [5.046, 5.304, 8.183], [5.757, 1.38, 6.344], [9.982, 9.504, 9.517], [10.267, 6.33, 7.384], [8.647, 2.238, 12.426], [6.161, 8.542, 7.686], [0.676, 4.146, 8.189], [7.098, 5.992, 14.161], [8.3, 8.687, 6.016], [2.06, 7.514, 8.169], [2.782, 2.344, 5.952], [4.783, 1.476, 10.299], [6.246, 7.569, 5.243], [6.214, 5.723, 7.151], [5.53, 9.237, 10.148], [1.153, 9.531, 9.653], [8.804, 6.814, 10.322], [2.756, 3.814, 5.265], [6.211, 10.37, 5.869], [7.255, 2.269, 9.978], [10.495, 1.789, 7.504], [9.468, 9.701, 8.023], [2.093, 6.323, 5.859], [4.251, 1.66, 5.73], [4.072, 10.184, 12.17], [1.288, 2.261, 9.892], [7.497, 7.486, 9.671], [6.706, 8.83, 6.189], [8.045, 3.649, 5.885], [5.182, 0.057, 11.117], [1.636, 4.125, 15.464], [3.29, 5.213, 5.847], [9.466, 7.14, 14.459], [10.38, 1.417, 16.391], [5.034, 6.648, 9.169], [3.197, 4.608, 15.272], [5.319, 3.947, 9.107], [6.593, 0.582, 11.924], [8.598, 6.818, 11.918], [1.117, 7.121, 6.898], [7.234, 2.124, 11.611], [1.428, 1.684, 5.304], [7.371, 4.934, 5.057], [9.78, 4.975, 8.15], [9.58, 3.195, 13.462], [6.162, 5.963, 5.546], [6.855, 2.518, 5.908], [9.676, 9.382, 6.452], [8.59, 4.231, 7.325], [10.389, 1.69, 5.872], [6.02, 7.993, 9.196], [3.717, 4.89, 7.377], [0.492, 8.458, 6.206], [8.55, 6.213, 13.46], [9.186, 5.394, 9.624], [5.77, 2.377, 9.31], [10.025, 8.741, 14.655], [3.515, 9.136, 23.971], [3.536, 4.331, 18.636], [1.606, 0.626, 18.155], [1.368, 8.529, 18.658], [1.766, 2.736, 23.541], [1.766, 7.985, 23.539], [1.864, 2.149, 16.55], [7.017, 6.695, 23.908], [3.456, 2.894, 20.119], [3.515, 5.321, 22.441], [5.266, 7.984, 23.54], [3.487, 0.961, 16.465], [10.479, 2.917, 20.036], [6.935, 0.307, 20.354], [7.508, 1.088, 16.146], [0.019, 0.071, 22.44], [10.264, 8.887, 16.273], [10.498, 6.148, 20.105], [0.013, 3.886, 23.965], [5.264, 9.451, 22.152], [1.636, 1.829, 19.881], [5.262, 1.701, 19.903], [5.308, 6.947, 19.773], [10.43, 9.823, 18.047], [7.004, 4.238, 18.3], [6.982, 5.507, 20.264], [0.016, 6.697, 23.907], [3.517, 1.446, 23.914], [1.766, 4.2, 22.15], [7.133, 9.567, 18.785], [5.344, 1.939, 16.545], [8.768, 9.455, 22.148], [1.768, 1.473, 21.959], [8.769, 6.726, 21.953], [8.766, 2.734, 23.534], [0.017, 9.138, 23.965], [8.888, 1.807, 19.856], [7.013, 3.884, 23.961], [5.262, 1.472, 21.953], [7.017, 1.445, 23.904], [8.596, 6.794, 19.8], [1.915, 6.944, 19.776], [5.266, 6.723, 21.956], [5.578, 1.781, 14.59], [5.264, 2.734, 23.535], [8.765, 4.203, 22.146], [8.771, 1.475, 21.952], [0.015, 5.32, 22.439], [1.768, 6.722, 21.956], [7.016, 0.068, 22.439], [6.952, 8.105, 20.183], [3.516, 3.887, 23.967], [1.84, 3.164, 18.189], [7.015, 5.32, 22.439], [3.516, 0.069, 22.445], [5.667, 8.286, 17.958], [5.198, 3.035, 18.375], [5.672, 8.707, 14.948], [2.19, 5.817, 18.18], [3.577, 0.365, 20.196], [1.769, 9.449, 22.147], [8.767, 7.987, 23.536], [0.042, 0.314, 20.261], [3.516, 6.695, 23.911], [0.016, 1.445, 23.911], [5.263, 4.201, 22.145], [3.59, 5.575, 20.314], [7.016, 9.136, 23.964], [7.137, 2.843, 19.872], [8.696, 0.421, 18.372], [8.89, 9.745, 14.09], [6.436, 3.835, 16.334], [8.962, 8.466, 18.706], [8.67, 3.017, 17.679], [0.432, 0.39, 12.219], [3.854, 4.257, 13.821], [8.199, 5.858, 18.012], [3.728, 6.14, 15.544], [0.007, 5.707, 16.793], [6.046, 3.905, 14.122], [5.538, 0.486, 18.185], [9.292, 4.778, 13.236], [3.474, 9.744, 18.345], [3.247, 8.059, 13.295], [3.668, 8.09, 19.798], [2.76, 3.369, 11.564], [6.806, 10.395, 14.275], [0.921, 8.9, 13.868], [5.257, 5.614, 18.195], [5.735, 6.946, 16.127]]}, "structure_after_r2SCAN": {"cell_angstrom": [10.5, 10.5, 29.0], "elements": "O O O O O O O O O Si O O Si Si O Si Si Si O O O O O O O Si O O O O O Si O O O O O O O O O O Si Si Si O Si O O O Si O O O Si Si O O Si Si Si O Si O Si Si O O Si O Si Si O Hf O O Hf Hf Hf O O Hf Hf O O O O Hf O O O O Hf Hf Hf Hf Hf O O O O Hf Hf O O O Hf O Hf O O O Hf Hf O O Hf O O Hf O Hf O O O Hf Hf O O O O O O Hf O O O O O O O O O O O O Ba O O O Ba Y O O Y Ba O Ba Y O O Y", "tags": "011011101101010001010010001001110010000111001101111111010001000001001111211122121221111211221111112221122222122211212222221212211111221222121111111111111111111111", "positions_angstrom": [[2.528, 2.356, 7.571], [2.237, 7.282, 10.887], [9.269, 10.236, 10.648], [9.384, 2.866, 5.298], [4.058, 3.603, 16.121], [0.782, 2.763, 13.013], [9.138, 3.02, 14.758], [5.701, 1.542, 7.956], [6.526, 3.331, 11.914], [1.539, 7.938, 9.674], [9.777, 0.232, 5.568], [10.17, 7.79, 9.775], [1.121, 2.605, 8.345], [9.096, 2.082, 16.143], [4.651, 5.591, 5.029], [5.046, 5.304, 8.183], [5.757, 1.38, 6.344], [10.023, 9.537, 9.504], [10.267, 6.33, 7.384], [8.846, 2.186, 12.272], [6.161, 8.542, 7.686], [0.676, 4.146, 8.189], [7.353, 6.014, 14.061], [8.3, 8.687, 6.016], [2.06, 7.514, 8.169], [2.782, 2.344, 5.952], [4.87, 1.532, 10.286], [6.246, 7.569, 5.243], [6.214, 5.723, 7.151], [5.562, 9.239, 10.145], [1.194, 9.551, 9.603], [8.852, 6.845, 10.27], [2.756, 3.814, 5.265], [6.211, 10.37, 5.869], [7.387, 2.224, 9.818], [10.495, 1.789, 7.504], [9.468, 9.701, 8.023], [2.093, 6.323, 5.859], [4.251, 1.66, 5.73], [4.115, 10.276, 12.106], [1.289, 2.227, 9.875], [7.525, 7.494, 9.643], [6.706, 8.83, 6.189], [8.045, 3.649, 5.885], [5.255, 0.103, 11.078], [1.913, 4.196, 15.174], [3.29, 5.213, 5.847], [9.774, 7.081, 14.321], [10.641, 1.472, 16.142], [5.049, 6.648, 9.174], [3.468, 4.675, 14.997], [5.368, 3.959, 9.09], [6.716, 0.598, 11.797], [8.718, 6.902, 11.859], [1.117, 7.121, 6.898], [7.433, 2.105, 11.456], [1.428, 1.684, 5.304], [7.371, 4.934, 5.057], [9.78, 4.975, 8.15], [9.777, 3.192, 13.263], [6.162, 5.963, 5.546], [6.855, 2.518, 5.908], [9.676, 9.382, 6.452], [8.59, 4.231, 7.325], [10.389, 1.69, 5.872], [6.041, 7.995, 9.192], [3.717, 4.89, 7.377], [0.492, 8.458, 6.206], [8.792, 6.21, 13.344], [9.204, 5.402, 9.617], [5.857, 2.399, 9.282], [10.309, 8.694, 14.488], [3.785, 9.266, 23.681], [3.801, 4.439, 18.349], [1.894, 0.738, 17.873], [1.662, 8.659, 18.417], [2.036, 2.866, 23.251], [2.036, 8.115, 23.249], [2.137, 2.211, 16.267], [7.288, 6.825, 23.618], [3.712, 3.014, 19.836], [3.785, 5.451, 22.151], [5.536, 8.114, 23.25], [3.76, 1.041, 16.184], [10.752, 3.035, 19.752], [7.212, 0.431, 20.069], [7.772, 1.127, 15.932], [0.289, 0.201, 22.15], [10.537, 8.91, 16.084], [10.764, 6.259, 19.789], [0.284, 4.016, 23.675], [5.535, 9.581, 21.862], [1.909, 1.949, 19.595], [5.521, 1.806, 19.627], [5.58, 7.058, 19.49], [10.712, 9.928, 17.808], [7.257, 4.333, 18.041], [7.243, 5.623, 19.979], [0.287, 6.827, 23.617], [3.787, 1.576, 23.624], [2.037, 4.33, 21.859], [7.408, 9.673, 18.523], [5.623, 1.998, 16.291], [9.038, 9.585, 21.858], [2.038, 1.603, 21.669], [9.039, 6.856, 21.663], [9.036, 2.864, 23.244], [0.287, 9.268, 23.675], [9.158, 1.926, 19.575], [7.283, 4.014, 23.67], [5.533, 1.602, 21.663], [7.287, 1.575, 23.614], [8.859, 6.912, 19.516], [2.193, 7.054, 19.49], [5.536, 6.853, 21.666], [5.871, 1.828, 14.345], [5.534, 2.864, 23.244], [9.035, 4.333, 21.856], [9.042, 1.605, 21.662], [0.285, 5.45, 22.149], [2.038, 6.852, 21.666], [7.286, 0.198, 22.148], [7.22, 8.222, 19.92], [3.786, 4.017, 23.677], [2.104, 3.273, 17.881], [7.285, 5.45, 22.149], [3.786, 0.199, 22.155], [5.956, 8.378, 17.699], [5.458, 3.134, 18.108], [5.976, 8.746, 14.7], [2.474, 5.939, 17.889], [3.84, 0.485, 19.922], [2.039, 9.579, 21.857], [9.037, 8.117, 23.246], [0.314, 0.434, 19.966], [3.786, 6.825, 23.621], [0.286, 1.575, 23.621], [5.534, 4.331, 21.855], [3.864, 5.686, 20.021], [7.286, 9.266, 23.674], [7.402, 2.958, 19.602], [8.972, 0.538, 18.093], [9.168, 9.678, 13.901], [6.72, 3.875, 16.089], [9.244, 8.593, 18.48], [8.958, 3.107, 17.44], [0.697, 0.366, 12.113], [4.099, 4.319, 13.536], [8.41, 5.99, 17.721], [4.049, 6.184, 15.27], [0.248, 5.572, 16.653], [6.278, 3.965, 13.904], [5.798, 0.575, 17.924], [9.462, 4.766, 12.978], [3.74, 9.839, 18.079], [3.51, 8.02, 13.141], [3.946, 8.197, 19.519], [2.885, 3.402, 11.435], [7.12, 10.413, 14.068], [1.203, 8.855, 13.707], [5.519, 5.705, 17.908], [6.058, 7.0, 15.907]]}, "run_times": ["melt and quench of 2 cells with the learned potential PET-MAD, 64 runs (162 atoms): 2,029 to 4,530 s each on 4 vCPUs (AMD EPYC, Intel Xeon).", "r²SCAN relaxation, 128 runs (162 atoms): 105 to 1,453 s each on 16 vCPUs (AMD EPYC, Intel Xeon).", "HSE06 single point, 4 runs (162 atoms): 361 to 460 s each on 16 vCPUs (AMD EPYC)."]}